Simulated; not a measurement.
{"formula": "ScGe2", "space_group": "Cmcm", "property": "electric field gradients and quadrupole couplings", "method": {"name": "r²SCAN", "program": "dft", "known_error": "In our tests on 74 crystals, 83 quadrupole couplings of various elements lay typically 10% from the measured ones, and within 25% four times in five, though small ones can be far off."}, "notes": ["The gradients are for atoms at rest. Vzz is the tensor's principal value of largest size. A coupling is the size of eQVzz/h, for the isotope's tabulated quadrupole moment Q (Stone, IAEA, INDC(NDS)-0833, 2021). A site's number counts its element's sites in the structure's order."], "caution": "Some of these results are doubtful; see the notes after them.", "values": {"sites": {"Sc": {"Vzz_1e21_V_per_m2": -0.64, "asymmetry": 0.73, "Vzz_axis": "along c", "isotope": "45Sc", "quadrupole_coupling_size_MHz": 3.4, "highest_NQR_line_MHz": 0.688}, "Ge1": {"Vzz_1e21_V_per_m2": 10.9, "asymmetry": 0.79, "isotope": "73Ge", "quadrupole_coupling_size_MHz": 51.8, "highest_NQR_line_MHz": 8.18}, "Ge2": {"Vzz_1e21_V_per_m2": -11.4, "asymmetry": 0.03, "isotope": "73Ge", "quadrupole_coupling_size_MHz": 53.9, "highest_NQR_line_MHz": 8.98}}}, "structure": {"cell": {"a": 3.862, "b": 15.096, "c": 3.786}, "sites": [["Sc", "4c", 0, 0.103, 0.25], ["Ge", "4c", 0, 0.4444, 0.25], ["Ge", "4c", 0, 0.7482, 0.25]], "relaxed_in": "r²SCAN", "starting_structure": "a calculated one from the Materials Project"}, "ground_state": {"method": "r²SCAN", "program": "dft", "energy_above_hull_meV_per_atom": 21, "magnetic_order": "none"}, "notes_on_the_results": {"notes": ["At Ge1 and Ge2, a coarser mesh of k-points may change the gradient by up to a quarter, or by 0.04 × 10²¹ V/m² where it is small.", "The remaining notes are on the crystal's structure and ground state.", "An estimate puts this formula's other structure higher. It rests on a stored DFT result in the DFT code's r²SCAN."]}, "run_times": {"this_property": ["r²SCAN single point with electric field gradients (6 atoms, 3,528 k-points): 19 s on 16 vCPUs (Intel Xeon).", "r²SCAN single point with electric field gradients (6 atoms, 1,728 k-points): 18 s on 4 vCPUs (AMD EPYC).", "Together these used 6.3 vCPU-minutes."]}}